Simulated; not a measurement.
{"formula": "RhPdAl2", "space_group": "P4/mmm", "property": "Bader charges", "method": {"name": "r²SCAN, with Bader's analysis of the density", "program": "our DFT code", "known_error": "In our tests on over 100 crystals, our DFT code's and VASP's mean charges of an element differed by 0.01 e in the median, and by about 0.3 e at most, in perchlorates, where our DFT code's match a calculation with all the electrons."}, "notes": ["A Bader charge is not an oxidation state: in a salt it's usually smaller, and in an alloy it also counts how the atoms share the space.", "Our own script averages the atoms' charges, and gives any maximum of the density on a bond between two like atoms of a non-metal or metalloid to those atoms.", "Electrons between the atoms, as in an electride, count as an atom's unless the density has a maximum there."], "structure": {"cell": {"a": 2.948, "c": 6.322}, "sites": [["Rh", "1a", 0, 0, 0], ["Pd", "1b", 0, 0, 0.5], ["Al", "2h", 0.5, 0.5, 0.2413]], "relaxed_in": "r²SCAN", "starting_structure": "a calculated one from the Alexandria database"}, "values": {"mean_charges_e": {"Rh": -2.26, "Pd": -1.66, "Al": 1.96}, "mean_basin_volumes_Å3": {"Rh": 22.4, "Pd": 21.0, "Al": 5.8}}, "ground_state": {"method": "r²SCAN", "program": "our DFT code", "energy_above_hull_meV_per_atom": 39, "magnetic_order": "none"}, "run_times": {"this_property": ["Our DFT code, r²SCAN single point with Bader charges (4 atoms, 3,888 k-points): 17 s on 4 vCPUs (AMD EPYC)."]}}